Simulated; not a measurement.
{"material": "amorphous SiO₂/largely crystalline HfO₂ with an oxide layer of 50% P and 50% U", "family": "dipole layers between amorphous silica and largely crystalline hafnia", "design": {"dopant": "U", "codopant": "P", "share": 50}, "added_cations_1e14_per_cm2": {"P": 3.63, "U": 3.63}, "method": "Learned potentials made this structure. NEP89 quenched the two films, and PET-MAD relaxed them, and then, with every mass set to 25 u, melted the middle of the stack at 5000 K, held it at 3200 K for 4.5 ps, cooled it to 1400 K in 9 ps and then to 100 K, and relaxed it. r²SCAN at 500 eV (PAW, Γ point, dipole correction) then relaxed it for up to 12 steps, towards 0.12 eV/Å. Atoms tagged 0 stayed where the potentials put them, and those tagged 2 moved as one body. The undoped stacks' and crystalline oxides' values were calculated beforehand in the DFT code, with the same PAW files. A threshold shift is the vacuum step of a blank, which is the same stack with a layer of HfO₂, less this stack's. In trials with P alone, no chain of bonds joined the silica to the hafnia in 3 of 16 cells. The shift of such a cell is that of two separate faces with the oxide between them, and not of a bonded gate stack.", "check_against_measurements": "This method missed its check: for six elements, differences between mean shifts were 0.32 V off, where 0.25 was allowed and predicting no change gives 0.44. That supports a large change's direction, and not its size. The other quantities are unchecked. No measured shift was compared for P. No measured shift was compared for U.", "limits": "There is no silicon channel, gate metal or fixed charge, and the layer was put at the interface by hand. The potentials have no explicit long-range electrostatics. PET-MAD's energies favour large dipoles more than r²SCAN's do, so it probably exaggerates differences between layers. The slab's free faces can set its gap. The melt's height is fixed by an assumed volume for each oxide, which the added thickness mostly repeats.", "note": "This is one small glass. Its step scatters from glass to glass by 0.6 to 1.2 V, depending on the layer, so only the mean of many is a prediction. A state's shares are as the DFT code divides it among the atoms, and another division would give other shares.", "zero_of_the_shifts": "The blank only adds HfO₂ to HfO₂, which should shift nothing, yet its vacuum step lies 0.26 ± 0.05 V from that of the stack with no layer, for an unknown cause. So the zero of these shifts is unsure by about that much, and those from the blank were mostly more negative than the measured ones.", "threshold_shift_of_all_cells_V": {"mean": -0.467, "standard_error": 0.073, "cells": 119, "mean_from_the_stack_with_no_layer": -0.19}, "r2SCAN": {"vacuum_step_hafnia_less_silica_eV": -0.844, "slab_gap_eV": 0.929, "highest_filled_state_shares": {"Si": 0.0, "O": 0.96, "Hf": 0.04, "U": 0.0, "P": 0.0}, "lowest_empty_state_shares": {"Si": 0.0, "O": 0.08, "Hf": 0.0, "U": 0.92, "P": 0.0}, "threshold_shift_V": -1.461, "largest_force_left_eV_per_angstrom": 0.073, "dopants": {"P": {"effective_coordination_number": 3.95, "oxygen_bond_angstrom": 1.535, "share_of_its_oxygens_on_Si": 0.12, "share_of_its_oxygens_on_Hf": 0.56}, "U": {"effective_coordination_number": 4.39, "oxygen_bond_angstrom": 1.99, "share_of_its_oxygens_on_Si": 0.17, "share_of_its_oxygens_on_Hf": 0.39}}, "Si_O_Si_bridges": 43, "oxygens_on_one_Si": 10, "O_O_bonds": 0}, "structure_from_the_learned_potentials": {"cell_angstrom": [10.5, 10.5, 31.0], "elements": "Si O Si Si Si O O Si O O Si O O O O O Si O Si O O O O Si O Si Si O O O O Si O O O Si Si Si O O O Si Si Si Si O Si O O O O O O Si O O Si O O O O O O O O O Si O O Si O O Hf Hf O O O O Hf O Hf O O O O O O O Hf O O O O Hf Hf O O O Hf Hf O O Hf Hf O O O Hf O O O O O O O Hf Hf O Hf O O O O O O O O Hf O Hf O Hf Hf O O Hf O Hf O Hf O Hf Hf O O O U O O P P O O O P O O O U U P O O O O O U O O O O O O O", "tags": "000101000001100001110101011000110100001110110110101011000011010011101011212221211122111211212222122122212211221122212211112211121211211221221111111111111111111111111111111111", "positions_angstrom": [[4.517, 4.554, 6.365], [3.075, 4.313, 7.058], [4.161, 9.939, 6.382], [1.936, 5.875, 12.903], [8.043, 7.101, 6.448], [4.165, 0.499, 10.423], [4.951, 3.144, 5.709], [3.866, 0.668, 8.863], [1.1, 3.578, 8.725], [8.564, 9.489, 8.814], [5.426, 1.963, 6.726], [7.149, 3.466, 14.558], [7.727, 3.183, 12.185], [9.339, 2.092, 8.453], [1.422, 2.11, 6.618], [8.844, 5.83, 5.851], [1.598, 0.598, 7.198], [9.73, 8.743, 17.081], [1.287, 2.768, 13.263], [0.021, 8.186, 10.099], [9.036, 8.365, 6.51], [5.952, 7.368, 12.298], [6.899, 2.22, 7.291], [9.782, 6.474, 13.871], [2.257, 0.732, 8.677], [6.293, 7.517, 10.741], [9.026, 8.853, 10.246], [7.51, 6.721, 7.945], [4.508, 1.939, 8.079], [8.569, 0.456, 6.556], [1.596, 6.548, 11.46], [1.332, 8.12, 11.078], [5.689, 4.797, 7.472], [0.9, 2.287, 14.817], [2.621, 10.382, 6.163], [6.006, 6.187, 8.244], [9.541, 4.578, 6.567], [8.461, 1.982, 7.072], [1.839, 4.271, 12.981], [5.861, 6.216, 9.851], [9.339, 6.21, 15.38], [9.264, 9.726, 7.346], [9.239, 3.826, 12.117], [7.608, 2.791, 16.01], [1.624, 3.633, 7.172], [2.377, 1.764, 12.703], [9.97, 9.385, 12.916], [5.227, 0.574, 5.911], [7.872, 7.776, 10.581], [0.638, 4.596, 6.308], [8.884, 1.888, 15.579], [5.017, 7.252, 7.523], [2.698, 8.711, 10.45], [4.046, 9.457, 10.996], [9.304, 4.631, 8.2], [4.519, 5.859, 5.374], [5.155, 7.275, 5.897], [0.322, 10.137, 7.391], [5.506, 2.3, 12.983], [0.969, 9.014, 12.397], [6.736, 7.377, 5.513], [6.281, 6.353, 17.054], [4.384, 8.617, 5.476], [4.37, 9.854, 8.022], [3.429, 6.369, 13.33], [9.651, 3.85, 10.576], [10.248, 1.145, 15.236], [8.979, 3.137, 6.05], [5.353, 8.76, 10.338], [10.008, 3.449, 9.085], [10.252, 2.736, 12.723], [10.038, 0.016, 14.078], [3.62, 2.866, 24.106], [1.858, 6.051, 21.59], [8.863, 1.455, 23.62], [3.622, 1.494, 25.58], [1.872, 3.984, 23.804], [2.467, 0.03, 21.112], [0.121, 2.87, 24.101], [5.015, 8.324, 15.525], [5.438, 3.648, 21.436], [10.374, 5.387, 21.68], [5.368, 1.456, 23.62], [3.618, 6.754, 25.551], [2.892, 3.718, 16.154], [0.262, 7.878, 21.983], [8.455, 0.43, 18.578], [1.875, 9.241, 23.792], [5.211, 6.777, 21.423], [6.149, 3.332, 19.569], [7.12, 4.315, 25.624], [3.237, 0.955, 15.242], [3.617, 4.312, 25.626], [0.123, 8.124, 24.072], [5.368, 5.462, 25.19], [8.868, 3.981, 23.809], [3.39, 8.609, 18.175], [3.626, 9.55, 25.61], [8.873, 0.2, 25.198], [9.058, 7.105, 21.386], [5.368, 3.982, 23.814], [0.122, 4.314, 25.619], [7.123, 8.121, 24.076], [5.438, 1.742, 18.256], [0.119, 6.754, 25.544], [5.366, 6.709, 23.598], [3.662, 2.676, 21.955], [6.92, 9.37, 20.016], [5.377, 9.239, 23.795], [1.872, 6.714, 23.594], [0.721, 1.471, 19.622], [2.02, 7.057, 19.984], [7.117, 1.496, 25.581], [0.124, 9.552, 25.61], [0.122, 1.495, 25.571], [9.011, 3.868, 21.416], [3.624, 8.122, 24.074], [7.117, 6.754, 25.552], [7.053, 4.986, 18.598], [3.459, 7.833, 21.987], [6.033, 0.579, 19.759], [5.008, 8.535, 20.12], [8.864, 6.71, 23.594], [7.127, 9.551, 25.615], [8.675, 6.288, 17.975], [3.799, 5.258, 21.491], [1.198, 9.377, 18.985], [1.872, 5.462, 25.183], [8.948, 8.781, 20.1], [7.117, 2.868, 24.107], [0.074, 2.674, 22.032], [4.047, 0.915, 13.493], [8.87, 5.462, 25.185], [7.338, 9.242, 15.718], [7.093, 8.01, 21.759], [5.375, 0.2, 25.199], [1.876, 1.458, 23.618], [2.25, 1.868, 16.674], [8.872, 9.239, 23.793], [1.876, 0.2, 25.196], [7.271, 2.891, 21.986], [1.911, 1.847, 21.482], [2.907, 8.839, 20.253], [5.5, 6.168, 19.399], [4.856, 4.81, 15.222], [3.488, 1.574, 18.159], [4.903, 7.565, 17.838], [6.418, 5.274, 21.79], [9.301, 5.289, 12.825], [4.074, 4.59, 16.534], [5.835, 9.686, 15.705], [9.636, 3.377, 19.543], [0.488, 0.633, 16.606], [1.648, 3.634, 20.136], [0.588, 2.999, 19.204], [4.98, 3.944, 17.568], [0.864, 3.14, 17.736], [3.604, 5.991, 16.999], [8.243, 7.511, 16.612], [10.087, 10.145, 18.652], [6.514, 3.41, 13.151], [5.682, 0.07, 14.506], [9.141, 9.84, 11.566], [3.998, 9.642, 12.582], [7.864, 3.93, 17.096], [6.456, 1.851, 16.564], [5.304, 6.51, 14.013], [8.284, 5.479, 20.256], [7.022, 6.693, 14.622], [6.919, 8.431, 18.281], [9.306, 7.984, 13.44], [5.917, 4.747, 12.787], [0.895, 6.485, 13.951], [5.349, 10.152, 17.069]]}, "structure_after_r2SCAN": {"cell_angstrom": [10.5, 10.5, 31.0], "elements": "Si O Si Si Si O O Si O O Si O O O O O Si O Si O O O O Si O Si Si O O O O Si O O O Si Si Si O O O Si Si Si Si O Si O O O O O O Si O O Si O O O O O O O O O Si O O Si O O Hf Hf O O O O Hf O Hf O O O O O O O Hf O O O O Hf Hf O O O Hf Hf O O Hf Hf O O O Hf O O O O O O O Hf Hf O Hf O O O O O O O O Hf O Hf O Hf Hf O O Hf O Hf O Hf O Hf Hf O O O U O O P P O O O P O O O U U P O O O O O U O O O O O O O", "tags": "000101000001100001110101011000110100001110110110101011000011010011101011212221211122111211212222122122212211221122212211112211121211211221221111111111111111111111111111111111", "positions_angstrom": [[4.517, 4.554, 6.365], [3.075, 4.313, 7.058], [4.161, 9.939, 6.382], [2.022, 5.668, 12.872], [8.043, 7.101, 6.448], [4.154, 0.366, 10.41], [4.951, 3.144, 5.709], [3.866, 0.668, 8.863], [1.1, 3.578, 8.725], [8.564, 9.489, 8.814], [5.426, 1.963, 6.726], [7.091, 3.097, 14.798], [7.946, 2.822, 12.461], [9.339, 2.092, 8.453], [1.422, 2.11, 6.618], [8.844, 5.83, 5.851], [1.598, 0.598, 7.198], [9.669, 8.276, 17.235], [1.443, 2.533, 13.353], [0.054, 8.045, 10.03], [9.036, 8.365, 6.51], [6.168, 7.038, 12.349], [6.899, 2.22, 7.291], [9.926, 6.234, 13.924], [2.257, 0.732, 8.677], [6.361, 7.376, 10.788], [9.064, 8.741, 10.202], [7.51, 6.721, 7.945], [4.508, 1.939, 8.079], [8.569, 0.456, 6.556], [1.604, 6.325, 11.429], [1.364, 7.906, 11.018], [5.689, 4.797, 7.472], [0.95, 1.968, 14.86], [2.621, 10.382, 6.163], [6.006, 6.187, 8.244], [9.541, 4.578, 6.567], [8.461, 1.982, 7.072], [1.934, 4.072, 13.093], [5.862, 6.139, 9.847], [9.486, 5.971, 15.441], [9.264, 9.726, 7.346], [9.396, 3.554, 12.18], [7.651, 2.287, 16.153], [1.624, 3.633, 7.172], [2.621, 1.593, 12.867], [10.024, 9.109, 12.902], [5.227, 0.574, 5.911], [7.92, 7.653, 10.52], [0.638, 4.596, 6.308], [8.944, 1.514, 15.577], [5.017, 7.252, 7.523], [2.734, 8.514, 10.399], [4.038, 9.321, 10.977], [9.304, 4.631, 8.2], [4.519, 5.859, 5.374], [5.155, 7.275, 5.897], [0.322, 10.137, 7.391], [5.74, 1.801, 13.118], [1.017, 8.769, 12.357], [6.736, 7.377, 5.513], [6.336, 5.822, 17.233], [4.384, 8.617, 5.476], [4.37, 9.854, 8.022], [3.563, 6.138, 13.148], [9.598, 3.729, 10.6], [10.331, 0.788, 15.283], [8.979, 3.137, 6.05], [5.414, 8.635, 10.474], [10.008, 3.449, 9.085], [10.502, 2.467, 12.606], [10.122, -0.31, 14.102], [3.519, 2.102, 24.278], [1.785, 5.211, 21.74], [8.762, 0.692, 23.792], [3.521, 0.73, 25.752], [1.772, 3.22, 23.976], [2.328, -0.703, 21.295], [0.02, 2.106, 24.273], [5.005, 7.732, 15.631], [5.36, 2.918, 21.59], [10.245, 4.689, 21.904], [5.268, 0.692, 23.792], [3.517, 5.99, 25.723], [2.929, 3.272, 16.256], [0.16, 7.2, 22.137], [8.57, 0.075, 18.609], [1.774, 8.477, 23.964], [5.146, 6.045, 21.611], [6.077, 2.709, 19.668], [7.02, 3.551, 25.796], [3.297, 0.552, 15.379], [3.516, 3.548, 25.798], [0.023, 7.36, 24.244], [5.268, 4.698, 25.362], [8.768, 3.217, 23.981], [3.313, 7.973, 18.398], [3.525, 8.786, 25.782], [8.772, -0.564, 25.37], [8.985, 6.429, 21.569], [5.267, 3.218, 23.986], [0.022, 3.55, 25.791], [7.022, 7.357, 24.248], [5.495, 1.117, 18.351], [0.019, 5.99, 25.716], [5.265, 5.945, 23.77], [3.58, 1.924, 22.113], [6.828, 8.741, 20.326], [5.277, 8.475, 23.967], [1.772, 5.95, 23.766], [0.812, 0.916, 19.739], [1.877, 6.293, 20.18], [7.017, 0.732, 25.753], [0.024, 8.788, 25.782], [0.021, 0.731, 25.743], [8.918, 3.171, 21.594], [3.524, 7.358, 24.246], [7.017, 5.99, 25.724], [7.01, 4.372, 18.755], [3.367, 7.074, 22.153], [6.055, -0.044, 19.876], [4.904, 7.876, 20.318], [8.764, 5.947, 23.767], [7.026, 8.787, 25.787], [8.749, 5.772, 18.119], [3.77, 4.511, 21.646], [1.046, 8.675, 19.212], [1.771, 4.698, 25.355], [8.84, 8.301, 20.302], [7.017, 2.104, 24.279], [-0.047, 1.936, 22.186], [4.162, 0.563, 13.656], [8.769, 4.698, 25.357], [7.311, 8.666, 15.908], [7.01, 7.288, 21.95], [5.274, -0.564, 25.371], [1.775, 0.694, 23.79], [2.286, 1.435, 16.808], [8.772, 8.475, 23.965], [1.775, -0.564, 25.368], [7.176, 2.159, 22.144], [1.825, 1.122, 21.692], [2.744, 8.079, 20.481], [5.438, 5.541, 19.552], [4.702, 4.613, 15.294], [3.544, 1.085, 18.26], [4.898, 7.036, 18.083], [6.368, 4.54, 21.925], [9.474, 4.983, 12.945], [4.095, 4.152, 16.652], [5.801, 9.09, 15.837], [9.638, 2.744, 19.73], [0.529, 0.236, 16.659], [1.585, 3.106, 20.455], [0.613, 2.468, 19.424], [5.121, 3.42, 17.495], [0.971, 2.704, 17.99], [3.604, 5.447, 17.335], [8.231, 6.959, 16.793], [10.056, 9.618, 18.828], [6.656, 2.984, 13.323], [5.673, -0.529, 14.637], [9.19, 9.637, 11.584], [3.952, 9.435, 12.569], [7.929, 3.371, 17.292], [6.574, 1.244, 16.687], [5.387, 6.104, 13.978], [8.227, 4.844, 20.363], [7.06, 6.15, 14.721], [6.859, 7.88, 18.536], [9.379, 7.686, 13.406], [5.988, 4.274, 12.884], [1.044, 6.318, 13.966], [5.294, 9.555, 17.198]]}, "run_times": ["melt and quench of 2 cells with the learned potential PET-MAD, 64 runs (174 atoms): 2,369 to 5,615 s each on 4 vCPUs (AMD EPYC, Intel Xeon).", "r²SCAN relaxation, 128 runs (174 atoms): 483 to 8,116 s each on 16 vCPUs (AMD EPYC, Intel Xeon).", "HSE06 single point, 4 runs (174 atoms): 619 to 844 s each on 16 vCPUs (AMD EPYC)."]}